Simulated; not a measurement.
{"formula": "NiS2", "space_group": "R-3m", "property": "orbital make-up of the electronic states", "method": {"name": "r²SCAN+rVV10, with Löwdin's projections of the states", "program": "our DFT code", "known_error": "In our tests on 61 crystals, our DFT code and VASP agreed within 0.05 eV on a centre and 1 point on a share nine times in ten, but another choice of orbitals often changes a share by 10 to 60% of itself, and typically moves a centre by 0.1 eV, or by 0.3 for an early metal's d and 0.7 for a metal's p."}, "notes": ["Our DFT code projects the states on free atoms' orbitals, made orthogonal by Löwdin's method, and our own script averages over energy, so counts and shares are approximate.", "A shell's centre is the mean energy of the middle 80% of its filled states, over all its element's atoms, and its marks are the means around their 10% and 90% points. Its count includes its share of the bonds, so a formally empty shell has one too.", "Energies are from the Fermi level, and states are counted down to −12 eV, or −17 for S 3p. A shell may have gaps between its marks, so its centre is a mean and needn't be a level. Weight in a distant band can pull a mark far out, and the centre too.", "Densities of states are of both spins, and are converged to about 5%, except beside narrow peaks and in dips. Those at the Fermi level are averaged over about 0.1 eV, so beside a steep edge they take in its tail.", "The rest of the states lies in shells that aren't named, such as most elements' outer s, or in no orbital, as between the atoms. Most metals' empty p shells aren't projected on, so their neighbours' counts and shares take in part of that weight."], "caution": "The crystal's structure or ground state is in some doubt; see the notes after the results.", "structure": {"cell": {"a": 3.31, "c": 15.935}, "sites": [["Ni", "3a", 0, 0, 0], ["S", "6c", 0, 0, 0.2593]], "relaxed_in": "r²SCAN+rVV10", "starting_structure": "a calculated one from the Alexandria database"}, "values": {"filled_shells": {"Ni 3d": {"electrons_per_atom": 8.4, "centre_eV": -3.37, "lower_mark_eV": -5.2, "upper_mark_eV": -1.9}, "S 3p": {"electrons_per_atom": 4.4, "centre_eV": -3.81, "lower_mark_eV": -6.3, "upper_mark_eV": -1.1}}, "states_at_the_fermi_level_per_eV_per_atom": 0.23, "mean_states_per_eV_per_atom_in_ranges_from_the_fermi_level": {"−1.5 to 0 eV": 0.37, "−0.3 to 0 eV": 0.14, "0 to 0.3 eV": 0.38, "0 to 1.5 eV": 0.83}, "shares_at_the_fermi_level_percent": {"S 3p": 66, "Ni 3d": 30, "the rest": 4}, "states_at_the_fermi_level_per_eV_per_atom_of_its_element": {"Ni 3d": 0.21, "S 3p": 0.23}}, "ground_state": {"method": "r²SCAN+rVV10", "program": "our DFT code", "energy_above_hull_meV_per_atom": 122, "magnetic_order": "none"}, "notes_on_the_results": {"notes": ["Within 1.5 eV of the Fermi level the density of states, per eV and atom and averaged over about 0.1 eV, is highest (1.18) at +1.25 eV. Within 1.5 eV of the Fermi level it is lowest (0.12) at −0.25 eV.", "The remaining notes are on the crystal's structure and ground state.", "The crystal lies 122 meV per atom above another structure of this formula, a measured one (COD 9008392) in space group Pa-3."]}, "run_times": {"this_property": ["Our DFT code, r²SCAN+rVV10 single point with density of states (3 atoms, 13×13×13 k-mesh, 23×23×23 k-mesh for the density of states): 10 s on 16 vCPUs (Intel Xeon)."]}}